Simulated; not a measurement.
{"formula": "KMgMnCl5", "space_group": "C2/c", "property": "magnetic ordering temperature, exchange couplings and magnons", "method": {"name": "r²SCAN+U+rVV10 (U = 1.7 eV on Mn) fit to collinear orders' energies, with a classical Monte Carlo", "program": "The DFT code and UppASD 6.0.2", "known_error": "On oxides and fluorides with a U it was mostly too low, and came within a quarter of the measured ordering temperature for 7 of 9 in our first test but only 1 of 11 in a second, where it gave 0.1 to 2 times the measured one, and it was far too high for a ferromagnetic iodide."}, "notes": ["The couplings are from the energies of collinear orders, with the relaxed crystal held. 16 runs were made, in cells of up to 32 atoms. The k-meshes have 12 to 24 points.", "The magnons are from linear spin-wave theory without anisotropy.", "The Curie–Weiss temperature is much rougher than an ordering temperature, and can have the wrong sign where couplings compete.", "A coupling's neighbours are the number of such pairs that an atom of its first site has, on average.", "With the same couplings, quantum spins S would have mean-field and Curie–Weiss temperatures (S + 1)/S times as large as these classical ones.", "With a U the couplings and magnons may still be too strong. Classical spins order too low, which can hide that in the temperature.", "The remaining notes are on the crystal's structure and ground state.", "In our tests on five chlorides and bromides, the gap in r²SCAN with a U was up to 1.5 eV too narrow.", "r²SCAN+U+rVV10 can choose the wrong magnetic order, or give one to a crystal that really has none."], "caution": "Some of these results are doubtful; see the notes after them.", "values": {"neel_temperature_K": 1.6, "mean_field_temperature_K": 2.4, "curie_weiss_temperature_K": -2.8, "model_keeps_the_order": true, "magnon_bandwidth_meV": 0.27, "fastest_magnon_speed_km_per_s": 0.18, "slowest_magnon_speed_km_per_s": 0.07, "mean_spins_with_what_they_induce_μB": {"Mn": 5.0}, "chief_couplings": [{"pair": "Mn–Mn", "distance_Å": 5.21, "neighbours": 2, "spins": "opposed", "J_meV": -0.05}, {"pair": "Mn–Mn", "distance_Å": 6.23, "neighbours": 2, "spins": "parallel", "J_meV": -0.03}, {"pair": "Mn–Mn", "distance_Å": 7.14, "neighbours": 4, "spins": "opposed", "J_meV": -0.13}, {"pair": "Mn–Mn", "distance_Å": 7.38, "neighbours": 2, "spins": "opposed", "J_meV": -0.03}]}, "structure": {"cell": {"a": 8.431, "b": 11.52, "c": 9.111, "beta": 110.84}, "sites": [["K", "4e", 0, 0.3413, 0.25], ["Mg", "4a", 0, 0, 0], ["Mn", "4e", 0, 0.6846, 0.25], ["Cl", "4e", 0, 0.0717, 0.25], ["Cl", "8f", 0.1159, 0.198, 0.6017], ["Cl", "8f", 0.1914, 0.4345, 0.9473]], "relaxed_in": "r²SCAN+U+rVV10 (U = 1.7 eV on Mn)", "starting_structure": "a calculated one from the Alexandria database"}, "ground_state": {"method": "r²SCAN+U+rVV10", "program": "dft", "energy_above_hull_meV_per_atom": 52, "magnetic_order": "antiferromagnetic"}, "notes_on_the_results": {"notes": ["They are fitted to E = −Σ J e·e over pairs of unit vectors, so a positive J favours parallel spins. There are 7 couplings, out to 9.1 Å, which take in those of longer bonds. Of the couplings, 3 are too small to tell from none, and taken as none. The fit has no separate term for one bond within that reach, at 9.09 Å, so its coupling is either missing or taken in by others. The fit misses the energies by 0.01 meV per spin, where those energies span 0.69 meV per spin.", "All of one atom's couplings add up to: Mn +0.61 meV. In such a sum each counts as positive where it favours this order. In the model, parallel spins lie 0.67 meV per spin above this order, with the structure held.", "In the model this order is stable against every small turn, so no spiral, canting or other order lies lower."]}, "run_times": {"this_property": ["r²SCAN+U+rVV10 single point, 14 runs (32 atoms, spin-polarised): from 10 s to 36 s (both of those: 18 k-points) on 16 vCPUs, summing to 4.9 min.", "r²SCAN+U+rVV10 single point, 2 runs (16 atoms, 24 k-points, spin-polarised): 23 to 34 s each on 4 vCPUs (Intel Xeon).", "UppASD, classical Heisenberg Monte Carlo temperature scan with the model's ground state and spin waves (4 spins and 20 couplings per cell, supercells of some thousands of spins): 18 s on 16 vCPUs (AMD EPYC).", "Together these used 87 vCPU-minutes."]}}